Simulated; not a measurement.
{"formula": "K2FeF4", "space_group": "I4/mmm", "property": "quasiparticle band gap", "method": {"name": "G₀W₀ from r²SCAN, without phonons or spin–orbit coupling, but for the values that name the coupling", "program": "VASP 6.6.1", "known_error": "In our tests on 16 magnetic insulators of 3d metals, G₀W₀ from r²SCAN missed the measured gap, mostly an optical one, by 0.35 eV on average and by 1.1 at worst, and was usually too narrow."}, "notes": ["The d orbitals of Fe are filled as in the ground state, but neither r²SCAN nor G₀W₀ has a U.", "Whether the gap is direct is judged in the zone of the magnetic cell, which is twice as large as the crystal's primitive cell and folds its bands.", "Excitations within a partly filled d shell can absorb light far below this gap.", "VASP gives the quasiparticle levels, in the ground state's magnetic order, and our own scripts extrapolate them in k-points and basis and interpolate them between k-points.", "The remaining notes are on the crystal's structure and ground state.", "r²SCAN+U can choose the wrong magnetic order, or give one to a crystal that really has none."], "caution": "Some of these results are doubtful; see the notes after them.", "structure": {"cell": {"a": 4.175, "c": 12.849}, "sites": [["K", "4e", 0, 0, 0.3584], ["Fe", "2a", 0, 0, 0], ["F", "4c", 0, 0.5, 0], ["F", "4e", 0, 0, 0.1565]], "relaxed_in": "r²SCAN+U (U = 2.5 eV on Fe)", "starting_structure": "a calculated one from the Materials Cloud three-dimensional crystals database, as copied in the data set Massive Atomic Diversity"}, "values": {"band_gap_eV": 4.71, "gap_type": "indirect, but nearly direct", "least_direct_gap_eV": 4.74, "numerical_error_eV": 0.2, "band_gap_with_spin_orbit_eV": 4.71, "band_gap_in_r²SCAN_eV": 1.4, "quasiparticle_weight_at_valence_top": 0.76, "quasiparticle_weight_at_conduction_bottom": 0.87}, "ground_state": {"method": "r²SCAN+U", "program": "our DFT code", "energy_above_hull_meV_per_atom": 0, "band_gap_eV": 3.04, "magnetic_order": "antiferromagnetic"}, "notes_on_the_results": {"notes": ["Other k-points, in another valley or along a flat band, lie so near an edge in energy that whether the gap is direct is too close to tell.", "By their charge within the atoms' spheres, the states at the top are 85% Fe d, and those at the bottom 8% F s. At the bottom, most of the charge lies between the spheres. At the k-points that were calculated, the lowest empty level with 35% or more of its charge in d orbitals lies 1.11 eV above the bottom. It has 85% in them, with most on Fe. In r²SCAN a d level is the lowest. In these runs r²SCAN's own gap is 1.40 eV, and these two states lie 1.72 eV apart in it. The electrons' permittivity ε∞, in the RPA on r²SCAN's orbitals, is 2.1 on the finest mesh. The quasiparticles' weights Z are 0.76 at the top and 0.87 at the bottom.", "Convergence: meshes of 4 and 8 k-points, with the screening and the empty bands cut off at 100 eV, put the two edge states 4.11 eV apart. Extrapolating the mesh changes that by 0.00 eV, and extrapolating the basis by +0.60 eV. These steps are numerical, and only their sum is G₀W₀'s gap. The basis's effect was found on a coarse mesh, in the chemical cell with parallel spins, with cutoffs of up to 400 eV, and carried to these states by a fit on their orbitals. The gap's numerical error is about ±0.20 eV, mostly from the basis.", "With spin–orbit coupling and the spins along c, the gap is 4.71 eV and the lowest empty d level lies 1.09 eV above the bottom. The shifts are those of like states in self-consistent r²SCAN+U, at the edges' k-points and others near them in energy. That run has a U of 4 eV, starts from the collinear filling of the d orbitals, and tries no other."]}, "run_times": {"this_property": ["VASP, G₀W₀@r²SCAN quasiparticle energies with ground states in r²SCAN+U and r²SCAN, 4 runs (spin-polarised): from 2.2 min (7 atoms, 9 k-points, 288 bands, 100 eV screening cutoff) to 15 min (14 atoms, 2×2×2 k-mesh, 576 bands, 100 eV screening cutoff) on 16 vCPUs (AMD EPYC), summing to 36 min.", "VASP, G₀W₀@r²SCAN quasiparticle energies with ground states in r²SCAN+U and r²SCAN (7 atoms, 9 k-points, 2,080 bands, 400 eV screening cutoff, spin-polarised): 70 min on 32 vCPUs (AMD EPYC).", "VASP, r²SCAN+U band energies with and without spin–orbit coupling, including ground states in r²SCAN+U and r²SCAN (14 atoms, 4 k-points, spin-polarised): 8.7 min on 16 vCPUs (AMD EPYC).", "Together these used 49 vCPU-hours."]}}